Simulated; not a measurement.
{"material": "P6/mmm LaZn₅(0001) on Fm-3m Pt(111)", "family": "joints between two conductors", "design": {"substrate": "Pt", "film": "LaZn5", "fit": 1}, "method": "One abrupt interface between two stoichiometric slabs in vacuum, at 0 K, with the film strained to the substrate. Indices are on the axes of each space group's standard setting. Each crystal was relaxed beforehand in r²SCAN+rVV10 in VASP. The learned potential PET-MAD ranked its faces and endings, and with D3 chose the arrangement, and but for magnetic metals and some other magnets set the film's thinning and inner displacements and each slab's far face, which DFT holds as they are. r²SCAN+rVV10 in our DFT code (PAW, 480 eV, dipole correction) relaxed up to 6 Å on each side of the interface, and the same atoms of each slab alone, for up to three pairs of endings. The values are those of the pair with the highest work of separation less the cost of its two cuts, which is the potential's less what the bare slabs gain in DFT.", "check_against_measurements": {"summary": "The works were compared with published values for 30 pairs. The 6 pairs of solid elements, whose values rest on estimated surface energies, were 0.27 J/m² off (root mean square), but the 24 of a metal on a carbide, nitride or boride, mostly measured as liquid drops and then raised by 28% (the median by which the solid metals' calculated surface energies exceed their liquids' measured surface tensions), were 1.3 J/m² too high on average, and their differences hardly beat predicting none (1.15 against 1.26 J/m²). The work functions of 41 faces, nearly all of elements, were 0.31 eV off, and 0.11 eV too low on average. Works between other compounds, and the distance, are unchecked. About a fifth of the library was added after this comparison: most of its magnets, ordered alloys and semimetals, every crystal of over 24 atoms, and those with Pr, Nd or a noble gas.", "properties": {"work of separation": {"bar": "missed, with an error in a change of 1.18 J/m², against a bar of 0.45 and 1.44 for predicting no change", "least_change_taken_as_resolved": "1.45 J/m²"}, "contact potential": {"bar": "missed, with an error in a change of 0.41 eV, against a bar of 0.30 and 0.82 for predicting no change", "least_change_taken_as_resolved": "0.45 eV"}}}, "warnings": ["Nothing tests how far the two crystals would react in time, or whether this interface could be grown. Other faces, endings or oxygen contents can give very different values."], "substrate": {"formula": "Pt", "space_group": "Fm-3m", "lattice_lengths_A": [3.935, 3.935, 3.935], "face": "(111)", "cells_in_the_ending": 1, "outer_planes_before_relaxing": "Pt, Pt at 2.3 Å", "bare_work_function_eV": 5.86}, "film": {"formula": "LaZn5", "space_group": "P6/mmm", "lattice_lengths_A": [5.41, 5.41, 4.183], "face": "(0001)", "cells_in_the_ending": 1, "outer_planes_before_relaxing": "Zn₃, LaZn₂ at 2.1 Å", "on_the_relaxed_bare_face": "each element's outermost atom lies at a depth of 0.0 Å for Zn and 1.9 Å for La", "note": "The lattice lengths are the unstrained crystal's, and the bare levels the strained film's.", "bare_work_function_eV": 4.45}, "fit": "1 cell of LaZn₅(0001) on 4 of Pt(111), with [2-1-10] along [10-1], in 26.8 Å² and 42 atoms; the film is strained by +2.9% and +2.9% in the plane and −2.7% along its normal", "values": {"work_of_separation_J_per_m2": 4.44, "shortest_distance_across_A": 2.54, "contact_potential_eV": -1.4}, "standard_errors": {"work_of_separation_J_per_m2": 0.1, "contact_potential_eV": 0.36, "shortest_distance_across_A": 0.02}, "definitions": {"work_of_separation_J_per_m2": "The energy to part the interface into two relaxed slabs, with the film still strained.", "shortest_distance_across_A": "The shortest distance between an atom of the substrate and one of the film.", "contact_potential_eV": "The film's work function less the substrate's, on the bare faces that join.", "standard_errors": "Rough allowances for tied endings, a field in a slab, charge in r²SCAN's bands or a semimetal's gap on the k-mesh. They aren't statistical, and leave out the method's own error."}, "search": ["the learned potential PET-MAD, with D3's dispersion, relaxed 32 placings of 2 pairs of endings, and has a work of separation of 4.31 J/m² for this one", "LaZn₅ ends, before relaxing and in one cell of its face, in Zn₃, LaZn₂ at 2.1 Å"], "other_endings": ["in the same DFT with LaZn₅ ending in LaZn₂, Zn₃ at 2.1 Å, which ranks 0.19 J/m² behind: contact potential −2.11 eV and work of separation 4.25 J/m², with a bare work function of 3.74 eV for LaZn₅ and Zn–Pt nearest across (its joined cell's furthest atom, of Pt, moved 0.21 Å)", "another pair of endings ties with the first, in this ranking or in the potential's alone, so its values could have come first"], "bonding": "shortest distance across 2.54 Å (Zn–Pt, the film's atom first); contacts within 1.17 times their covalent radii and 0.7 Å of both atoms' shortest: Zn–Pt 33.6 per nm² at 2.54–2.59 Å", "structure": {"cell_A": [[5.566, 0.0, 0.0], [-2.783, 4.82, 0.0], [0.0, 0.0, 38.4]], "symbols": "Pt Pt Pt Pt Pt Pt Pt Pt Pt Pt Pt Pt Pt Pt Pt Pt Pt Pt Pt Pt Pt Pt Pt Pt La Zn Zn Zn Zn Zn La Zn Zn Zn Zn Zn La Zn Zn Zn Zn Zn", "substrate_atoms": 24, "positions_from_the_learned_potential_A": [[1.39, 0.81, 7.51], [0.0, 1.61, 9.8], [2.78, -0.0, 12.05], [1.4, 0.8, 14.3], [0.01, 1.6, 16.6], [2.8, 4.78, 18.93], [0.0, 3.22, 7.51], [-1.39, 4.02, 9.8], [1.39, 2.41, 12.05], [0.01, 3.21, 14.3], [-1.38, 4.01, 16.57], [4.16, 2.42, 18.93], [4.18, 0.81, 7.51], [2.78, 1.61, 9.8], [5.57, -0.0, 12.05], [4.18, 0.8, 14.3], [2.8, 1.61, 16.57], [0.01, 4.81, 18.87], [2.78, 3.22, 7.51], [1.39, 4.02, 9.8], [4.17, 2.41, 12.05], [2.79, 3.21, 14.3], [1.41, 4.01, 16.57], [1.44, 2.42, 18.93], [2.79, 3.21, 30.79], [0.01, 1.6, 30.89], [0.01, 4.82, 30.89], [0.0, 3.21, 28.85], [1.4, 0.79, 28.85], [4.19, 0.8, 28.85], [2.79, 3.21, 26.81], [0.01, 1.6, 26.83], [0.01, 4.81, 26.83], [0.01, 3.21, 24.81], [1.4, 0.8, 24.81], [4.18, 0.79, 24.81], [2.79, 3.21, 22.64], [0.01, 1.6, 22.85], [0.01, 4.81, 22.83], [0.01, 3.2, 20.87], [1.4, 0.8, 20.87], [4.19, 0.8, 20.87]], "relaxed_positions_A": [[1.39, 0.81, 7.51], [0.0, 1.61, 9.8], [2.78, 0.0, 12.05], [1.37, 0.82, 14.29], [-0.02, 1.62, 16.58], [2.78, 4.79, 18.9], [0.0, 3.22, 7.51], [-1.39, 4.02, 9.8], [1.39, 2.41, 12.05], [-0.02, 3.22, 14.29], [-1.41, 4.03, 16.56], [4.15, 2.42, 18.9], [4.18, 0.81, 7.51], [2.78, 1.61, 9.8], [5.57, 0.0, 12.05], [4.15, 0.82, 14.29], [2.76, 1.62, 16.56], [-0.0, 4.82, 18.83], [2.78, 3.22, 7.51], [1.39, 4.02, 9.8], [4.17, 2.41, 12.05], [2.76, 3.23, 14.3], [1.37, 4.03, 16.55], [1.41, 2.43, 18.9], [2.78, 3.21, 30.94], [0.0, 1.6, 31.04], [0.01, 4.82, 31.04], [-0.0, 3.21, 29.0], [1.39, 0.8, 29.0], [4.18, 0.8, 28.99], [2.78, 3.22, 26.95], [0.0, 1.61, 26.97], [-0.0, 4.82, 26.97], [-0.0, 3.22, 24.91], [1.39, 0.8, 24.9], [4.17, 0.8, 24.91], [2.78, 3.22, 22.7], [-0.01, 1.61, 22.9], [-0.0, 4.82, 22.89], [-0.01, 3.21, 20.86], [1.38, 0.81, 20.85], [4.17, 0.81, 20.86]], "largest_force_eV_per_A": 0.007}, "run_times": ["structure search with the learned potential PET-MAD and D3 (42 atoms): 88 s on 16 vCPUs (Intel Xeon).", "r²SCAN+rVV10 relaxation of a slab in our DFT code, 5 runs (18 to 42 atoms): 23 to 87 s each on 16 vCPUs (AMD EPYC, Intel Xeon).", "r²SCAN+rVV10 single point of a slab in our DFT code, 5 runs (18 to 42 atoms): 16 to 140 s each on 16 vCPUs (AMD EPYC, Intel Xeon)."]}